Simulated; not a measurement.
{"formula": "Mg2Ti3O8", "space_group": "C2/m", "property": "spin–orbit splittings at the band edges", "method": {"name": "r²SCAN with spin–orbit coupling", "program": "dft", "known_error": "In our tests on 11 semiconductors with no atom heavier than tellurium, r²SCAN's split-off energies were typically 5% under the measured ones (in Carrier and Wei, arXiv:cond-mat/0403409), while its gaps are usually too narrow, and its spin splittings have had only one test against measurement (Sakano et al., arXiv:1205.3005)."}, "notes": ["The bands, and so the gap, were made self-consistent with spin–orbit coupling, with no atom moved.", "The crystal has an inversion, which with time reversal keeps every level twofold, so no band's spins are split.", "Coordinates of k are in the reciprocal axes of the conventional cell.", "The remaining notes are on the crystal's structure and ground state.", "The gap in r²SCAN is typically 20 to 30% too narrow, by our tests."], "structure": {"cell": {"a": 10.329, "b": 5.924, "c": 4.931, "beta": 110.89}, "sites": [["Mg", "4i", 0.2763, 0, 0.8487], ["Ti", "2a", 0, 0, 0], ["Ti", "4h", 0, 0.267, 0.5], ["O", "4i", 0.1077, 0, 0.4168], ["O", "4i", 0.3946, 0, 0.5806], ["O", "8j", 0.1152, 0.2255, 0.9042]], "relaxed_in": "r²SCAN", "starting_structure": "a calculated one from the Alexandria database"}, "values": {"r²SCAN_gap_without_the_coupling_eV": 2.94, "r²SCAN_gap_with_the_coupling_eV": 2.94, "valence_top_at": "near k = (0, 0.5, 0)", "conduction_bottom_at": "zone-boundary point k = (0, 0, 0.5)", "valence_spin_splitting_meV": 0, "valence_spin_splitting_coefficient_α_eV_Å": 0, "conduction_spin_splitting_meV": 0, "conduction_spin_splitting_coefficient_α_eV_Å": 0}, "ground_state": {"method": "r²SCAN", "program": "dft", "energy_above_hull_meV_per_atom": 62, "magnetic_order": "none"}, "notes_on_the_results": {"notes": ["Without the coupling, neither edge is a threefold level that lies clear of the other bands, so no split-off energy is given.", "The remaining notes are on the crystal's structure and ground state.", "Another structure of this formula, one from the Materials Project in space group P6_3mc, lies 14 meV per atom below the crystal."]}, "run_times": {"this_property": ["r²SCAN+SOC single point with band energies (13 atoms, 72 k-points, with a search for the band edges over many further k-points): 13 s on 16 vCPUs (AMD EPYC)."]}}